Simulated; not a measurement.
{"formula": "Ag2MnAsS4", "space_group": "I-4", "property": "magnetocrystalline anisotropy and orbital moments", "method": {"name": "r²SCAN with spin–orbit coupling, in the projected form, by second variation, summed by tetrahedra", "program": "dft", "known_error": "On 20 ferromagnetic metals in our tests, given their measured structures and orders, it had the measured easy direction for 16 and the anisotropy constant within a factor of two for 10, but another order can reverse its sign. r²SCAN has no unique form for spins that can tilt. On 60 random magnets with small cells, in the DFT code but with smearing, older PAW data and coarser k-meshes, the spin–orbit part in its multicollinear form, which we trust less, differed from the projected form's by a median of 21%, and had the other sign for 6. In the projected form, second variation came within 10% of self-consistent runs for 56 of the 58 of those that had both."}, "notes": ["The anisotropy is for 0 K, and includes the dipolar energy. We haven't tested the orbital moments against measurements.", "The remaining notes are on the crystal's structure and ground state.", "r²SCAN can give a metal moments that are too large, or that the real one lacks, and can choose the wrong order."], "caution": "Some of these results are doubtful; see the notes after them.", "structure": {"cell": {"a": 5.769, "c": 10.862}, "sites": [["Ag", "2a", 0, 0, 0], ["Ag", "2c", 0, 0.5, 0.25], ["Mn", "2b", 0, 0, 0.5], ["As", "2d", 0, 0.5, 0.75], ["S", "8g", 0.2209, 0.2527, 0.625]], "relaxed_in": "r²SCAN", "starting_structure": "a calculated one from the Alexandria database"}, "values": {"anisotropy_constant_MJ_per_m3": 0.0027, "anisotropy_energy_meV_per_magnetic_atom": 0.0031, "easy_axis": "c", "direction_is_clear_of_the_k_point_error": false, "spin_magnetisation_T": 0.26, "orbital_moments_μB": {"spins along c": {"Mn": 0.006}, "spins along a": {"Mn": 0.005}}}, "ground_state": {"method": "r²SCAN", "program": "dft", "energy_above_hull_meV_per_atom": 89, "magnetic_order": "ferromagnetic"}, "notes_on_the_results": {"notes": ["Spin–orbit coupling is added to the collinear state by second variation. In r²SCAN the spin moments within atomic spheres are Mn 3.99, As −0.05, S −0.08 μB.", "The easy axis comes out as c. Spins at right angles to it, along a, cost 0.0031 meV per magnetic atom more, so K = 0.0027 MJ/m³, to within about 0.0035 from the k-points and how they are summed. K is too near its error, so which direction is easier isn't settled.", "In meV per magnetic atom, the energy along a less that along c is made of +0.0027 from spin–orbit coupling in second variation with smearing, +0.0000 from removing the smearing and +0.0005 from the dipolar fields between the atoms (without a sample's shape). Half the change in each element's spin–orbit energy is Ag +0.0220, Mn +0.0138, As −0.0229, S −0.0106. That splits what two elements cause together equally between them, and would add up to the first part if second order were exact.", "Orbital moments are means over a site's atoms, projected on orthogonalised (Löwdin) atomic orbitals, in second variation, and positive where parallel to the atom's spin.", "The anisotropy field 2|K|/M would be 0.0265 T and the hardness 0.23, but no field, magnetic hardness or energy product is given as a value, since K's sign isn't settled.", "The elements' parts nearly cancel, so second variation may be far off a self-consistent result.", "The dipolar part is summed over the spin density of the run without spin–orbit coupling. It leaves out each atom's field on itself, taking an atom to be all the points that lie nearest to it. With touching spheres as the atoms, it would be +0.0014 meV per magnetic atom, in place of +0.0005.", "In its projected form, r²SCAN sees the spin density only along the direction that is being tested, so a tilt of the spins away from that direction has no exchange field.", "The finest k-mesh has 1,960 points. The directions' energies are summed on it by tetrahedra, which have no smearing but converge more slowly with the k-mesh. The density, the spin and orbital moments and the elements' shares have a Gaussian smearing of 0.1 eV. The PAW data and the cutoff, of 528 eV, are the defaults of the DFT code.", "The remaining notes are on the crystal's structure and ground state.", "The Mn ions lie on a symmetry axis and, by a rough count from the net moment, may have their d level partly filled, and no run started from a Jahn–Teller distortion that alternates from ion to ion. So r²SCAN could have missed a gap that needs such a distortion, or an order of the orbitals or charges.", "The ground state's bands, in r²SCAN, touch or overlap only slightly, and that functional can close a real gap."]}, "run_times": {"this_property": ["r²SCAN single point (8 atoms, 245 k-points, spin-polarised): 49 s on 4 vCPUs (Intel Xeon).", "NumPy and SciPy, dipolar sum over the spin density: 8 s on 4 vCPUs (Intel Xeon).", "r²SCAN single point with force-theorem magnetic anisotropy, continued from the converged state (8 atoms, 245 k-points, 1,960-point k-mesh for the non-self-consistent bands, spin-polarised): 7.3 min on 4 vCPUs (Intel Xeon).", "Together these used 33 vCPU-minutes."]}}